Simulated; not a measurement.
{"formula": "Mg3N2", "space_group": "Ia-3", "property": "point defect", "of": {"defect": "interstitial H"}, "method": {"name": "r²SCAN supercell at one k-point, searched from several starting structures in PBEsol, corrected for its size, and set against HSE06's band edges", "program": "VASP 6.6.1, with our DFT code for the band edges and the permittivity, and pydefect 0.10.1 for the correction", "known_error": "Hydrogen's levels were 0.07 eV from measured ones on average in eight semiconductors; formation energies were 0.5 eV off for Schottky and Frenkel pairs, nearly all in halides, and a like calculation of neutral oxygen vacancies was 0.8 eV off."}, "notes": ["Aligned by the mean electrostatic potential, HSE06's valence-band top lies 0.60 eV below r²SCAN's, and its conduction-band bottom 0.06 eV below r²SCAN's, whose gap is 2.21 eV with the supercell's settings. Unless it is said below, a deep level stays put while those edges move, so its depth changes by that edge's shift.", "Only its likeliest places were calculated, so a lower one may have been missed. Only the nearest neighbours are listed, so longer bonds may be left out. HSE06 often makes so wide a gap too narrow, by a few tenths of an eV or, in the widest, by over 2 eV, so levels may lie further from one edge or both than is given, and one just inside the true gap may be missed. The edges' error also passes into the formation energies of charged states, and of those with a shallow or localised carrier.", "The remaining notes are on the crystal's structure and ground state.", "The gap in r²SCAN is typically 20 to 30% too narrow, by our tests."], "values": {"host_band_gap_eV": 2.75, "stable_charges": [1, -1], "transition_levels": [{"charges": "+1/-1", "above_valence_band_eV": 2.53, "below_conduction_band_eV": 0.22}], "formation_energy_with_fermi_level_at_valence_band_top_eV": {"+1": -0.95, "-1": 4.11}, "formation_energy_with_fermi_level_in_mid_gap_eV": 0.42, "growth_for_these_energies": {"favours_the_defect": "most", "chemical_potentials_from_elements_at_0_K_eV": {"H": -0.71}, "in_equilibrium_with": ["H₂ gas at 1000 K and 1 bar"]}}, "structure": {"cell": {"a": 9.932}, "sites": [["Mg", "48e", 0.0978, 0.139, 0.6323], ["N", "8a", 0, 0, 0], ["N", "24d", 0.2808, 0, 0.25]], "relaxed_in": "r²SCAN", "starting_structure": "a calculated one from the Materials Project"}, "ground_state": {"method": "r²SCAN", "program": "our DFT code", "energy_above_hull_meV_per_atom": 0, "magnetic_order": "none"}, "notes_on_the_results": {"notes": ["Charges from +1 to −1 were calculated, in a supercell of 80 atoms whose images lie 9.9 Å apart. There, at one mean-value k-point, away from Γ, VASP relaxed 13 defect structures with PBEsol, and then, with r²SCAN, the best at each charge that the defect held. A relaxation stops, often at its first step in the second functional, once it is predicted to gain under 4 meV more in the first or 8 meV in the second, and that gain is counted. One that runs out of steps may have up to 50 meV left. The size correction (after Kumagai and Oba) uses a static permittivity of 9.7.", "The level (+1/−1) takes more than one electron at once (negative U), and there the charge 0 lies 0.19 eV higher by a hydrogen-like estimate.", "At a charge of +1, it has 1 N at 1.04 Å. At a charge of −1, it has 4 Mg at 1.80 to 2.01 Å.", "H₂ is taken as no richer than at 1000 K and 1 bar, and all else is at 0 K. With the Fermi level less than 0.95 eV above the valence-band top its energy is below zero, so it would form until it had pushed the Fermi level back."]}, "run_times": {"this_property": ["Our DFT code, r²SCAN single point (40 atoms, 3×3×3 k-mesh): 6 s on 4 vCPUs (Intel Xeon).", "Our DFT code, HSE06 single point with band energies (40 atoms, 3×3×3 k-mesh, bands at 1 k-point): 51 s on 16 vCPUs (AMD EPYC).", "Our DFT code, r²SCAN single point with band energies (40 atoms, 32 k-points, bands at 4 k-points): 11 s on 4 vCPUs (Intel Xeon).", "Our DFT code, r²SCAN DFPT Γ-point phonons, permittivity and Born charges with their ground state (40 atoms, 32 k-points, 32-point k-mesh for the density and further k-points of its own for the field's response): 98 s on 16 vCPUs (AMD EPYC).", "pydefect, finite-size charge corrections, 13 runs: 2 to 3 s each on 4 vCPUs, summing to 28 s.", "Its runs, timed or not, include those on the perfect crystal, and any on an element, but not those behind its hull of competing phases."]}}